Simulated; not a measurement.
{"formula": "Ce3Ag4Sn4", "space_group": "Immm", "property": "band gap", "method": {"name": "HSE06, without phonons or spin–orbit coupling", "program": "dft", "known_error": "In our tests HSE06 closed several narrow gaps, of up to 0.3 eV, and an optical one of 0.75 eV. A zero can also be false where the real crystal has a lower symmetry."}, "notes": ["The remaining notes are on the crystal's structure and ground state.", "r²SCAN leaves the 4f electron of trivalent Ce at the Fermi level, which can make an insulator a metal. A partly filled 4f shell has several states in r²SCAN, and a calculation can end in one that is up to 0.1 eV per atom above the lowest.", "r²SCAN can give a metal moments that are too large, or that the real one lacks, and can choose the wrong order."], "structure": {"cell": {"a": 4.717, "b": 7.391, "c": 15.652}, "sites": [["Ce", "2a", 0, 0, 0], ["Ce", "4j", 0.5, 0, 0.3689], ["Ag", "8l", 0, 0.3073, 0.3311], ["Sn", "4h", 0, 0.193, 0.5], ["Sn", "4i", 0, 0, 0.2161]], "relaxed_in": "r²SCAN", "starting_structure": "a calculated one from the Materials Project"}, "values": {"band_gap_eV": 0.0}, "ground_state": {"method": "r²SCAN", "program": "dft", "energy_above_hull_meV_per_atom": 0, "band_gap_eV": 0.0, "band_gap_with_spin_orbit_eV": 0.0, "magnetic_order": "antiferromagnetic"}, "run_times": {"this_property": ["HSE06 single point with band energies, with its SCF unconverged, 2 runs (22 atoms, 36 k-points, bands at 7 k-points, spin-polarised): 3.9 to 7.6 min each on 32 vCPUs (AMD EPYC).", "PBEsol+U single point, 2 runs (22 atoms, 9 k-points, spin-polarised): 57 s to 13 min each on 4 vCPUs (AMD EPYC).", "PBEsol+U search for the lowest filling of the orbitals (22 atoms, 9 k-points, spin-polarised, light settings): 2.9 min on 4 vCPUs (AMD EPYC).", "HSE06 single point with band energies (22 atoms, 36 k-points, bands at 7 k-points, spin-polarised): 4.4 h on 32 vCPUs (AMD EPYC).", "Together these used 148 vCPU-hours."]}}